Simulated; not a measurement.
{"property": "core-level binding energies and their shifts (XPS)", "surface": "α-cristobalite SiO₂(101) with 4.9 single silanols per nm²", "species": "What this step leaves on the surface.", "step": "Oxidant's insertion, on α-cristobalite SiO₂(101) with 4.9 single silanols per nm²: first FeCp₂ binds at O–H and loses Cp as CpH; and in this step O₃ adds across a C–C bond of the grafted group's Cp", "equation": "O–Fe(C₅H₅)* + O₃ → O–Fe(C₅H₅O₃)*", "notation": "A star marks what is bound to the surface. The atoms before a grafted atom count the surface's hydrogens that its ligands have taken, and it may be bonded to more. Cp is cyclopentadienyl.", "molecules": ["FeCp₂, bis(cyclopentadienyl)iron", "O₃, ozone"], "structure_from": "r²SCAN+rVV10 in our DFT code relaxed it, after a search with a learned potential. In that functional the step's energy is -1.54 eV, where a negative one is downhill. That doesn't show that the step occurs, and the product may have lower forms.", "series": ["Core levels after a step on α-cristobalite SiO₂(101) with 4.9 single silanols per nm²: first M(C₅H₅)₂ binds at O–H and loses Cp as CpH; and in this step O₃ adds across a C–C bond of the grafted group's Cp, changing the central atom M"], "slab": "The slab was cut from the bulk crystal, with two sheets of tetrahedra. Its lowest layers are held at the bulk's places, and their cut bonds are capped with H. Its top was annealed with the learned potential PET-MAD-S 1.6, and r²SCAN+rVV10 then chose among several forms. Here its cell has 67 O, 32 Si, 20 H, Fe and 5 C in all, on 1.63 nm², which makes 0.61 of the added species per nm².", "definition": "A binding energy is the energy that takes one electron out of that atom's core shell, with the other electrons relaxed and the nuclei held, as in the main line of an X-ray photoelectron spectrum (XPS). It counts from the clean face's vacuum level, with the substrate's own lines held where they are on the clean face, as spectra are aligned in practice. A measured spectrum counts from the sample's Fermi level, and so lies several eV lower, so it's the distances between the lines here, the substrate's included, that compare with one. A shift is this line less the other, so that a positive one is a higher binding energy. Its initial-state part is the change in the depth of the shell's Kohn–Sham level without a hole, and its final-state part is the rest, which is negative where the hole is better screened. Satellites, multiplets and vibrations are left out.", "method": "Plane-wave PAW DFT in VASP 6.6.1, in r²SCAN, HSE06 and PBEsol, all on that one structure, with a cutoff of 450 eV, real-space projectors, Gaussian smearing of 0.05 eV, the Γ point, and the Coulomb kernel cut off across the vacuum. The PAW files are O, Si_GW, H, Fe_sv_GW and C. Each energy is the difference of two self-consistent total energies, with and without the hole (ΔSCF). The hole is spherical and has no spin, and the rest of the core is frozen. The runs are spin-polarised, with the total moment held at 2 μB. The electron leaves the slab. Our own classical correction turns the thin slab, with a hole in every cell, into a thick solid with one hole. It treats the hole as a charge in a layered dielectric (after Komsa and Pasquarello, Phys. Rev. Lett. 110, 095505, 2013), whose permittivity is the slab's own answer to a field in r²SCAN. With a hole the bands' fillings are held, with few or no empty bands, so VASP's warnings of too few bands and of their order are expected. The energy is minimised until a step gains under 3 meV, or for at most 21 steps (twice, if those still gain over 30), in PBEsol from the ground state's orbitals, and then in each other functional from the last one's. That aims at the state which grows out of the ground state, though where the hole pulls an empty level down, electrons can drift into it. Charges are Bader's, from critic2, and count the hole's own. They're only a rough guide to a shift, since a hole makes its atom's basin swell, and the border between two atoms of one element moves easily. So a species' gain of Bader electrons overstates what the hole draws from the slab, most of all where its atom is bonded to the surface. A bond here is a distance within about 0.4 Å of the sum of two covalent radii.", "scale": "The calculation gives only differences, so each functional is made to match one measured line of each element, which no shift depends on: Fe 2p3/2 at 706.8 eV from the Fermi level in LaFePO (as given by Kamihara et al., 2008), with HSE06 made to match r²SCAN on Fe(CO)5 gas instead; O 1s at 539.9 eV in H2O gas (as given by Ozaki et al., 2016); C 1s at 290.84 eV in CH4 gas (as given by Wang and Chong, 2025); Si 2p3/2 at 107.1 eV in SiH4 gas (our estimate from the 107.3 eV that Ozaki et al., 2016 give for Si 2p, which we take for the doublet's centre). ", "known_errors": "Our lab check was on OH, water and small molecules on oxides, half of them on TiO₂. r²SCAN missed 14 measured shifts between two lines of one element in one sample by 0.30 eV on average, or 11% of their mean size (HSE06 by 0.31 eV and PBEsol by 0.29 eV), and by 1.1 at most, and had the right sign in 14 of the 14 of 0.2 eV or more. It missed 4 distances between lines of unlike elements by 0.34 eV on average, or 0.16% (HSE06 by 0.26 eV and PBEsol by 0.53 eV), and by 0.5 at most. That met our own marks. It had no case like this one, with such a species on this sort of substrate, so these values' errors may be larger. A transition metal's own line in a compound is less sure: r²SCAN missed 6 measured shifts of Ti, Cr, Fe and Co between gases by 0.45 eV on average, or 18% (HSE06 by 0.30 eV). The scale of Fe is set in a metallic crystal, and carries over to other materials less well. On such scales r²SCAN's binding energies of gases were off from measurements by -0.1 to +0.1 eV for Sn, -1.2 to -0.3 eV for Ti, -1.1 to -0.3 eV for Cr, +0.3 to +0.4 eV for Fe and +0.2 to +0.9 eV for Co (at most 0.3%), and no other element was tested. A distance between such a line and another element's has that error too, and shifts between like compounds should be surer. On the molecules by which we chose the PAW files, r²SCAN's shifts differed on average from those of all-electron PySCF, whose whole core relaxes, by 0.02 eV for Fe (1%; 2 molecules; 0.02 eV in the final-state part alone), 0.03 eV for O (2%; 8 molecules; 0.05 eV in the final-state part alone), 0.05 eV for C (1%; 10 molecules; 0.03 eV in the final-state part alone) and 0.18 eV for Si (7%; 6 molecules; 0.11 eV in the final-state part alone). In tests on a few insulators and semiconductors, a line moved by 0.03 eV on average and 0.16 at most with the holes twice as far apart, at the same coverage (21 holes, in PBEsol); by 0.03 eV on average and 0.10 at most with a thicker slab (9 holes, in PBEsol); by 0.01 eV on average and 0.08 at most with a finer k-mesh (15 holes, in PBEsol); by 0.03 eV on average and 0.13 at most with a cutoff of 600 eV and exact projectors (9 holes, in r²SCAN). Between our thin slabs of one compound, the distance of the substrate's own lines from each other varies by up to about 0.4 eV (0.7 in SrTiO₃). No shift of a surface species from a free molecule was checked against measurements, and such a one also has the error of the face's vacuum level. The lines are for this coverage, and include the field of the species in the other cells. In three PBEsol tests outside metals, a quarter of the coverage moved a line by 0.14 to 0.37 eV, or 14 to 27% of the species' change to the vacuum level. A line also depends on its structure: bonds 0.02 Å shorter moved one molecule's Hf 4f by 0.22 eV.", "substrate": {"about": "Its own lines are of a hole on one atom near the clean slab's middle, which is only 4 Å under its outermost atoms, moved by their initial-state shifts to the mean of that element's atoms there.", "binding_energy_eV": {"Si 2p3/2": {"r²SCAN": 108.64, "HSE06": 108.69, "PBEsol": 108.4}, "O 1s": {"r²SCAN": 537.97, "HSE06": 537.95, "PBEsol": 537.94}}, "electronic_permittivity_in_the_slab's_middle_in_r²SCAN": 2.2, "change_of_the_vacuum_level_from_the_clean_face's_in_r²SCAN_eV": -0.08}, "lines": [{"line": "Fe 2p3/2", "atom": "Fe1", "which_is": "Fe in C5H5FeO3, bonded to 3 C, and to 2 O of the surface", "atoms_like_it_with_itself": 1, "bond_lengths_ang": {"C": [1.95, 1.99, 2.04], "surface O": [1.88, 2.18]}, "height_over_the_clean_face's_outermost_heavy_atom_ang": 0.8, "doubt": "Its energy was slow to settle, probably as electrons drifted into a level that the hole pulls down. So every functional's value may include some or all of that transfer, and a measured line may be split, or lie higher. The atom has a moment, so its measured line is split by the hole's spin, and this is only about the mean of those parts.", "binding_energy_eV": {"r²SCAN": 714.25, "HSE06": 714.62, "PBEsol": 714.05}, "shifts": [{"from": "free FeCp2's Fe bonded to 10 C", "eV": {"r²SCAN": 0.94, "HSE06": 0.97, "PBEsol": 0.79}, "initial-state_part_in_r²SCAN_eV": 1.03, "final-state_part_in_r²SCAN_eV": -0.09}], "in_r²SCAN": {"bader_charge_without_and_with_the_hole_e": [1.06, 1.15], "species'_gain_of_bader_electrons_with_the_hole": 0.26, "moment_without_and_with_the_hole_muB": [2.11, 1.88], "correction_for_the_hole's_images_already_included_eV": 2.19}}, {"line": "O 1s", "atom": "O2", "which_is": "O in C5H5FeO3, bonded to O and C", "atoms_like_it_with_itself": 2, "bond_lengths_ang": {"O": [1.44], "C": [1.44]}, "height_over_the_clean_face's_outermost_heavy_atom_ang": 2.2, "doubt": "Its energy was slow to settle, probably as electrons drifted into a level that the hole pulls down. So every functional's value may include some or all of that transfer, and a measured line may be split, or lie higher. ", "binding_energy_eV": {"r²SCAN": 539.05, "HSE06": 539.22, "PBEsol": 539.24}, "shifts": [{"from": "the substrate's own line", "eV": {"r²SCAN": 1.07, "HSE06": 1.27, "PBEsol": 1.3}, "initial-state_part_in_r²SCAN_eV": 1.6, "final-state_part_in_r²SCAN_eV": -0.53}, {"from": "free O3's O bonded to O", "eV": {"r²SCAN": -2.7, "HSE06": -2.53, "PBEsol": -2.54}, "initial-state_part_in_r²SCAN_eV": -0.99, "final-state_part_in_r²SCAN_eV": -1.71}], "in_r²SCAN": {"bader_charge_without_and_with_the_hole_e": [-0.53, -0.29], "species'_gain_of_bader_electrons_with_the_hole": 0.12, "range_of_the_like_atoms'_initial-state_shifts_from_this_one_eV": [0.0, 0.14], "correction_for_the_hole's_images_already_included_eV": 2.25}}, {"line": "C 1s", "atom": "C3", "which_is": "C in C5H5FeO3, bonded to H, O and 2 C", "atoms_like_it_with_itself": 2, "bond_lengths_ang": {"H": [1.09], "O": [1.44], "C": [1.51, 1.56]}, "height_over_the_clean_face's_outermost_heavy_atom_ang": 1.4, "doubt": "Its energy was slow to settle, probably as electrons drifted into a level that the hole pulls down. So every functional's value may include some or all of that transfer, and a measured line may be split, or lie higher. ", "binding_energy_eV": {"r²SCAN": 292.0, "HSE06": 292.17, "PBEsol": 292.05}, "shifts": [{"from": "free FeCp2's C bonded to H, 2 C and Fe", "eV": {"r²SCAN": 1.95, "HSE06": 2.05, "PBEsol": 1.86}, "initial-state_part_in_r²SCAN_eV": 2.16, "final-state_part_in_r²SCAN_eV": -0.21}], "in_r²SCAN": {"bader_charge_without_and_with_the_hole_e": [0.45, -0.56], "species'_gain_of_bader_electrons_with_the_hole": 0.13, "range_of_the_like_atoms'_initial-state_shifts_from_this_one_eV": [0.0, 0.06], "correction_for_the_hole's_images_already_included_eV": 2.21}}, {"line": "O 1s", "atom": "O4", "which_is": "O in C5H5FeO3, bonded to 2 O", "atoms_like_it_with_itself": 1, "bond_lengths_ang": {"O": [1.44, 1.45]}, "height_over_the_clean_face's_outermost_heavy_atom_ang": 3.1, "doubt": "Its energy was slow to settle, probably as electrons drifted into a level that the hole pulls down. So every functional's value may include some or all of that transfer, and a measured line may be split, or lie higher. ", "binding_energy_eV": {"r²SCAN": 540.22, "HSE06": 540.42, "PBEsol": 540.39}, "shifts": [{"from": "the substrate's own line", "eV": {"r²SCAN": 2.24, "HSE06": 2.47, "PBEsol": 2.44}, "initial-state_part_in_r²SCAN_eV": 2.74, "final-state_part_in_r²SCAN_eV": -0.5}, {"from": "free O3's O bonded to 2 O", "eV": {"r²SCAN": -7.08, "HSE06": -7.1, "PBEsol": -6.86}, "initial-state_part_in_r²SCAN_eV": -4.86, "final-state_part_in_r²SCAN_eV": -2.22}], "in_r²SCAN": {"bader_charge_without_and_with_the_hole_e": [-0.06, 0.04], "species'_gain_of_bader_electrons_with_the_hole": 0.12, "correction_for_the_hole's_images_already_included_eV": 2.26}}, {"line": "C 1s", "atom": "C5", "which_is": "C in C5H5FeO3, bonded to H, 2 C and Fe", "atoms_like_it_with_itself": 3, "bond_lengths_ang": {"H": [1.08], "C": [1.42, 1.51], "Fe": [2.04]}, "height_over_the_clean_face's_outermost_heavy_atom_ang": 2.0, "doubt": "Its energy was slow to settle, probably as electrons drifted into a level that the hole pulls down. So every functional's value may include some or all of that transfer, and a measured line may be split, or lie higher. ", "binding_energy_eV": {"r²SCAN": 290.18, "HSE06": 290.24, "PBEsol": 290.4}, "shifts": [{"from": "free FeCp2's C bonded to H, 2 C and Fe", "eV": {"r²SCAN": 0.13, "HSE06": 0.11, "PBEsol": 0.22}, "initial-state_part_in_r²SCAN_eV": 0.8, "final-state_part_in_r²SCAN_eV": -0.67}], "in_r²SCAN": {"bader_charge_without_and_with_the_hole_e": [-0.15, -1.18], "species'_gain_of_bader_electrons_with_the_hole": 0.17, "range_of_the_like_atoms'_initial-state_shifts_from_this_one_eV": [-0.07, 0.26], "correction_for_the_hole's_images_already_included_eV": 2.22}}, {"line": "O 1s", "atom": "O6", "which_is": "surface O bonded to H and Si, and to Fe of the species", "atoms_like_it_with_itself": 1, "bond_lengths_ang": {"H": [0.97], "Si": [1.67], "species Fe": [2.18]}, "height_over_the_clean_face's_outermost_heavy_atom_ang": 0.0, "doubt": "Its energy was slow to settle, probably as electrons drifted into a level that the hole pulls down. So every functional's value may include some or all of that transfer, and a measured line may be split, or lie higher. ", "binding_energy_eV": {"r²SCAN": 539.36, "HSE06": 539.37, "PBEsol": 539.26}, "shifts": [{"from": "the substrate's own line", "eV": {"r²SCAN": 1.39, "HSE06": 1.42, "PBEsol": 1.32}, "initial-state_part_in_r²SCAN_eV": 1.28, "final-state_part_in_r²SCAN_eV": 0.11}], "in_r²SCAN": {"bader_charge_without_and_with_the_hole_e": [-1.45, -0.89], "correction_for_the_hole's_images_already_included_eV": 2.06}}, {"line": "O 1s", "atom": "O7", "which_is": "surface O bonded to Si, and to Fe of the species", "atoms_like_it_with_itself": 1, "bond_lengths_ang": {"Si": [1.6], "species Fe": [1.88]}, "hydrogen_bonds": ["accepted from O, 2.08 Å from the H"], "height_over_the_clean_face's_outermost_heavy_atom_ang": -0.5, "doubt": "Its energy was slow to settle, probably as electrons drifted into a level that the hole pulls down. So every functional's value may include some or all of that transfer, and a measured line may be split, or lie higher. ", "binding_energy_eV": {"r²SCAN": 536.19, "HSE06": 536.1, "PBEsol": 536.37}, "shifts": [{"from": "the substrate's own line", "eV": {"r²SCAN": -1.78, "HSE06": -1.85, "PBEsol": -1.58}, "initial-state_part_in_r²SCAN_eV": -1.02, "final-state_part_in_r²SCAN_eV": -0.76}], "in_r²SCAN": {"bader_charge_without_and_with_the_hole_e": [-1.48, -0.86], "correction_for_the_hole's_images_already_included_eV": 2.05}}], "agreement_of_the_functionals": {"shifts_whose_sign_they_agree_on": 9, "shifts_whose_sign_they_disagree_on": 0, "their_mean_span": "0.19 eV, or 9% of the shifts' mean size"}, "clean_face's_top_atoms'_binding_energies_in_r²SCAN_eV": ["O bonded to H and Si, 0.3 Å deep: 538.52", "O bonded to 2 Si, 1.3 Å deep: 538.13", "O bonded to 2 Si, 1.9 Å deep: 538.04", "O bonded to 2 Si, 2.9 Å deep: 537.98"], "structure": {"about": "In Å, with z along the outward normal. The atoms with lines are numbered, and the rest of the species and the slab's nearest atoms follow.", "cell_ang": [[12.857, 0.0, 0.0], [-2.052, 12.692, 0.0], [0.0, 0.0, 22.0]], "atoms": ["Fe1 0.00 0.00 0.00", "O2 -0.13 -3.84 1.38", "C3 -0.07 -2.66 0.56", "O4 -1.22 -3.54 2.28", "C5 0.73 -1.52 1.15", "O6 1.92 0.58 -0.86", "O7 -1.14 0.71 -1.32", "C -1.54 -2.13 0.57", "C -1.41 -0.77 1.18", "C -0.14 -0.64 1.84", "H 1.78 -1.65 1.38", "H 0.29 -3.03 -0.40", "H -2.04 -2.15 -0.40", "H -2.28 -0.17 1.42", "H 0.11 0.04 2.65", "O -2.24 -3.12 1.35", "H 2.44 -0.23 -0.71", "Si -1.42 -0.09 -2.67", "Si 2.32 1.36 -2.28", "H -1.44 2.73 -0.93", "H -2.77 -4.94 0.06", "O -1.72 -3.81 -2.16", "O 2.65 -2.65 -1.19", "O 0.80 -3.66 -2.83", "O 1.03 2.24 -2.64", "O -0.92 0.85 -3.91", "O 2.57 0.20 -3.38", "O -0.55 -1.48 -2.71", "O -2.94 -0.59 -2.92", "O 3.62 2.32 -2.16", "Si -0.67 -3.04 -3.11", "O -1.57 3.70 -0.87", "Si -0.13 2.25 -3.78", "Si 2.37 -3.38 -2.63", "H 3.57 -2.71 -0.88", "O -3.13 -5.46 -0.67", "Si -2.96 -4.86 -2.16", "O -1.13 3.47 -3.46"]}, "run_times": ["the ground state of a slab in VASP, in PBEsol and then r²SCAN and then HSE06, with its answer to a field (125 atoms): 7,898 s on 16 vCPUs (AMD EPYC).", "a core hole of a slab in VASP, in PBEsol and then r²SCAN and then HSE06, 7 runs (125 atoms): 3,756 to 5,426 s each on 16 vCPUs (AMD EPYC, Intel Xeon)."]}